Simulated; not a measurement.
{"formula": "Tl2GeCl4", "space_group": "I4/mmm", "property": "effective masses", "method": {"name": "r²SCAN+rVV10 without spin–orbit coupling or phonons, as the bare bands' conductivity masses, averaged over each edge's carriers at 300 K", "program": "The DFT code and BoltzTraP2 26.3.1", "known_error": "In our tests against HSE06 with spin–orbit coupling, r²SCAN's mean masses were 8% off for the electrons of 12 semiconductors and 13% off for the holes of nine, which were mostly too light."}, "notes": ["A carrier's mass is the harmonic mean over directions.", "The distance to the next band is the least at one k-point, among the states within 0.1 eV of the edge.", "Spin–orbit coupling on its heavy atoms can change the masses markedly.", "Coordinates of k are in the reciprocal axes of the conventional cell.", "The remaining notes are on the crystal's structure and ground state.", "Without spin–orbit coupling, the gap in r²SCAN+rVV10 of a halide of Tl or Pb is typically about 10% too narrow."], "structure": {"cell": {"a": 5.12, "c": 15.768}, "sites": [["Tl", "4e", 0, 0, 0.3583], ["Ge", "2a", 0, 0, 0], ["Cl", "4c", 0, 0.5, 0], ["Cl", "4e", 0, 0, 0.1673]], "relaxed_in": "r²SCAN+rVV10", "starting_structure": "a calculated one from the Open Quantum Materials Database"}, "values": {"electron_mass_mₑ": 0.31, "electron_masses_by_direction_mₑ": {"in the ab plane": 0.21, "along c": 24}, "electron_density_of_states_mass_mₑ": 1.4, "effective_density_of_conduction_states_at_300_K_per_cm3": 4e+19, "conduction_bottom_at": "zone-boundary point k = (0.5, 0.5, 0)", "distance_to_the_next_conduction_band_eV": 0.0, "hole_mass_mₑ": 0.18, "hole_masses_by_direction_mₑ": {"in the ab plane": 0.12, "along c": 3.9}, "hole_density_of_states_mass_mₑ": 0.47, "effective_density_of_valence_states_at_300_K_per_cm3": 8.1e+18, "valence_top_at": "zone-boundary point k = (0.5, 0.5, 0)", "distance_to_the_next_valence_band_eV": 2.66}, "ground_state": {"method": "r²SCAN+rVV10", "program": "dft", "energy_above_hull_meV_per_atom": 64, "magnetic_order": "none"}, "run_times": {"this_property": ["r²SCAN+rVV10 single point with band energies (7 atoms, 75 k-points, bands at 30 k-points): 8 s on 4 vCPUs (Intel Xeon).", "r²SCAN+rVV10 single point with band energies, 5 runs (7 atoms, 75 k-points): from 3 s (bands at 106 k-points) to 14 s (bands at 249 k-points) on 16 vCPUs, summing to 36 s.", "BoltzTraP2, band interpolation and Boltzmann transport (7 atoms, 3 bands, 592 irreducible k-points): 9 s on 4 vCPUs (AMD EPYC).", "Together these used 11 vCPU-minutes."]}}